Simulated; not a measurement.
{"formula": "SnSbF5", "space_group": "Cc", "property": "orbital make-up of the electronic states", "method": {"name": "r²SCAN, with Löwdin's projections of the states", "program": "our DFT code", "known_error": "In our tests on 61 crystals, our DFT code and VASP agreed within 0.05 eV on a centre and 1 point on a share nine times in ten, but another choice of orbitals often changes a share by 10 to 60% of itself, and typically moves a centre by 0.1 eV, or by 0.3 for an early metal's d and 0.7 for a metal's p."}, "notes": ["Our DFT code projects the states on free atoms' orbitals, made orthogonal by Löwdin's method, and our own script averages over energy, so counts and shares are approximate.", "A shell's centre is the mean energy of the middle 80% of its filled states, over all its element's atoms, and its marks are the means around their 10% and 90% points. Its count includes its share of the bonds, so a formally empty shell has one too.", "What a shell has below the lowest energy that is counted, as in the 2s bands of N, O and F, is left out, so its count can be short.", "Energies are from the valence-band top, and states are counted down to −12 eV, or −17 for Sn 5s and Sb 5s. A shell may have gaps between its marks, so its centre is a mean and needn't be a level. Weight in a distant band can pull a mark far out, and the centre too.", "The shares of the highest filled and the lowest empty state are means over any states that are degenerate with them. Those within 0.3 eV can differ, since a flatter band nearby can outweigh that state.", "The rest of the states lies in shells that aren't named, such as most elements' outer s, or in no orbital, as between the atoms.", "These states are calculated without spin–orbit coupling, which would split Sb 5p and Sn 5p.", "The remaining notes are on the crystal's structure and ground state.", "The gap of a halide in r²SCAN is typically 25 to 35% too narrow, by our tests."], "caution": "The crystal's structure or ground state is in some doubt; see the notes after the results.", "values": {"filled_shells": {"Sn 5s": {"electrons_per_atom": 1.7, "centre_eV": -2.9, "lower_mark_eV": -7.4, "upper_mark_eV": -0.3}, "Sn 5p": {"electrons_per_atom": 0.8, "centre_eV": -3.25, "lower_mark_eV": -5.9, "upper_mark_eV": -0.4}, "Sb 5s": {"electrons_per_atom": 1.7, "centre_eV": -5.59, "lower_mark_eV": -9.0, "upper_mark_eV": -0.7}, "Sb 5p": {"electrons_per_atom": 1.2, "centre_eV": -4.16, "lower_mark_eV": -6.4, "upper_mark_eV": -0.7}, "F 2p": {"electrons_per_atom": 5.6, "centre_eV": -3.89, "lower_mark_eV": -6.2, "upper_mark_eV": -2.4}}, "shares_within_0.3_eV_of_the_valence_band_top_percent": {"F 2p": 34, "Sn 5s": 33, "Sb 5s": 13, "Sn 5p": 11, "Sb 5p": 8, "the rest": 1}, "shares_within_0.3_eV_of_the_conduction_band_bottom_percent": {"Sn 5p": 46, "Sb 5p": 32, "F 2p": 9, "Sn 5s": 1, "Sb 5s": 1, "the rest": 11}, "shares_of_the_highest_filled_state_percent": {"Sn 5s": 30, "F 2p": 30, "Sb 5s": 16, "Sn 5p": 13, "Sb 5p": 10, "the rest": 1}, "shares_of_the_lowest_empty_state_percent": {"Sn 5p": 50, "Sb 5p": 29, "F 2p": 9, "Sn 5s": 1, "the rest": 11}}, "structure": {"cell": {"a": 7.699, "b": 6.917, "c": 9.104, "beta": 101.02}, "sites": [["Sn", "4a", 0, 0.0091, 0], ["Sb", "4a", -0.0103, 0.5242, 0.7882], ["F", "4a", 0.0809, 0.2272, 0.8633], ["F", "4a", -0.0393, 0.2125, 0.1642], ["F", "4a", 0.1152, 0.4486, 0.6352], ["F", "4a", 0.2395, 0.6439, 0.8765], ["F", "4a", 0.2755, 0.0657, 0.1148]], "relaxed_in": "r²SCAN", "starting_structure": "a calculated one from the Alexandria database"}, "ground_state": {"method": "r²SCAN", "program": "our DFT code", "energy_above_hull_meV_per_atom": 33, "magnetic_order": "none"}, "notes_on_the_results": {"notes": ["The remaining notes are on the crystal's structure and ground state.", "The crystal's relaxation moved far from the starting structure.", "The crystal lies 33 meV per atom above another structure of this formula, one built by analogy with a form of BaSbF₅, in space group Pbcm."]}, "run_times": {"this_property": ["Our DFT code, r²SCAN single point with density of states (14 atoms, 75 k-points, 847-point k-mesh for the density of states): 44 s on 16 vCPUs (AMD EPYC)."]}}